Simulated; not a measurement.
{"material": "amorphous Sn₀.₆Nb₀.₄O₂.₂ on monolayer WS₂", "family": "amorphous insulators on monolayer channels", "design": {"channel": "WS2", "host": "Sn", "guest": "Nb", "share": 0.4, "nitrogen": 0}, "what": "one periodic stack of amorphous Sn₀.₆Nb₀.₄O₂.₂ and monolayer WS₂, with two interfaces", "formula": "Nb14Sn21W12H8O81S24", "method": "A stack is periodic, with one perfect trigonal prismatic sheet of 12 formula units between the two faces of a film of the insulator. The film was melted and quenched alone by the learned potential PET-MAD, with every mass set to 25 u, and four hydrogens on each face, which extra anions balance (two H₂O in an oxide). Restraints kept it within 21 Å, the anions apart, and each hydrogen on an anion near its face. That potential, with D3's dispersion, laid the sheet on the film and set the stack's height. Then r²SCAN+rVV10 relaxed its atoms for up to about eight steps at Γ, and r²SCAN at one other k-point lined up the sheet and the film's middle by the potentials at their atoms. The insulator's edges are medians over 6 cells of the glass alone, which PET-MAD quenched and r²SCAN relaxed. They are from PBE0 with 1/ε∞ of exact exchange, in one snapshot of PET-MAD's zero-point and 300 K vibrations. The sheet is cut from the 2H crystal, as r²SCAN+rVV10 relaxes that. Its edges are the free sheet's in HSE06, each moved as spin–orbit coupling moves r²SCAN's. The code is our DFT code, but for the crystal, the spin–orbit shifts and the glass's ε∞, which are VASP's.", "check_against_measurements": {"summary": "This method failed its check, against 20 barriers for holes by photoemission on MoS₂ and WS₂ of one or more layers. A change of insulator was 1.31 eV off (root mean square), where 0.5 was allowed and predicting no change gives 1.28. The values were 1.0 eV off, and the worst, one each of TiO₂ and ZnO, 2.5 eV. Three changes of channel on silica were 0.95 eV off, against 0.57. Six conduction edges by internal photoemission were from 0.4 eV too low to 1.4 eV too high. These figures are from before hydrogen was tethered to the anions in the melt. The channel's gap, which the barrier for electrons subtracts, is unchecked, as are the density, the permittivity and the bonds.", "properties": {}}, "caveats": ["The barriers rest on the dipoles of the film's faces, which the potential and the assumed amount of hydrogen set, and the standard errors leave that out. The potential feels no long-range field, and nothing keeps a film unpolarised. So a stack's barriers are for the film's middle, between faces whose own can differ by 2 eV. An insulator that is grown on a sheet may meet it quite differently, and its screening of the sheet's gap isn't included.", "A stack has a gap if r²SCAN gives it over 0.3 eV at its one k-point. The others are averaged in, and the mean is unsound if they are the majority.", "By our own rule, a cell is partly crystallised if its cations' strongest Bragg peak is over half a perfect crystal's. Glassy ones have 0.15 to 0.4 of it, and some lie between.", "The hybrid's gaps of these glasses can miss those of real films by about 2 eV either way. Silica's is 9.9 eV against a measured 8.9 (Afanas'ev and Stesmans, 2000).", "The quick quench leaves defects in some films, such as molecules of water, or silicon with under four anions."], "this_stack": {"electron_barrier_ev": -0.727, "hole_barrier_ev": 2.963, "r2scan_gap_at_one_k_point_ev": 1.306}, "mean_of_all_stacks": {"electron_barrier_ev": -0.591, "hole_barrier_ev": 2.825, "percent_with_a_gap": 87.5}, "partly_crystallised": false, "strongest_bragg_peak_of_the_cations": 0.242, "closest_pair_across_without_hydrogen": {"atoms": "S–O", "angstrom": 2.78}, "hydrogens_on_no_anion": 0, "oxygens_with_two_or_more_hydrogens": 1, "quench_ps": 15.0, "structure_from_learned_potential": {"lattice_angstrom": [[10.97, 0.0, 0.0], [-5.485, 9.5, 0.0], [0.0, 0.0, 25.402]], "sites_fractional": [["W", 0.1577, 0.676, 0.0543], ["S", 0.8251, 0.3436, 0.9923], ["S", 0.8232, 0.3434, 0.1156], ["W", 0.3239, 0.01, 0.0543], ["S", 0.9922, 0.6767, 0.9923], ["S", 0.9907, 0.6772, 0.1152], ["W", 0.1568, 0.1768, 0.0548], ["S", 0.8234, 0.8434, 0.9925], ["S", 0.8249, 0.8434, 0.1156], ["W", 0.3235, 0.5096, 0.0541], ["S", 0.9911, 0.1769, 0.993], ["S", 0.9909, 0.1762, 0.1164], ["W", 0.4907, 0.8432, 0.0547], ["S", 0.1565, 0.5088, 0.9932], ["S", 0.1579, 0.5099, 0.116], ["W", 0.4911, 0.3434, 0.0538], ["S", 0.1574, 0.0119, 0.9931], ["S", 0.1553, 0.0081, 0.115], ["W", 0.6576, 0.6765, 0.0543], ["S", 0.3233, 0.3427, 0.9926], ["S", 0.3251, 0.344, 0.1151], ["W", 0.8241, 0.01, 0.0544], ["S", 0.4901, 0.6765, 0.993], ["S", 0.4903, 0.676, 0.1158], ["W", 0.6582, 0.1767, 0.0536], ["S", 0.3245, 0.8436, 0.9938], ["S", 0.3238, 0.8439, 0.1162], ["W", 0.824, 0.5097, 0.0538], ["S", 0.4898, 0.1757, 0.9923], ["S", 0.4924, 0.1775, 0.1145], ["W", 0.9895, 0.8426, 0.0534], ["S", 0.6573, 0.51, 0.9924], ["S", 0.657, 0.5093, 0.1154], ["W", 0.9903, 0.3426, 0.0547], ["S", 0.6567, 0.0086, 0.9926], ["S", 0.6573, 0.0107, 0.1157], ["O", 0.2298, 0.8919, 0.4694], ["O", 0.7002, 0.4782, 0.6524], ["O", 0.9974, 0.555, 0.6213], ["Nb", 0.9336, 0.078, 0.7824], ["O", 0.3045, 0.2098, 0.8144], ["Nb", 0.6982, 0.609, 0.3483], ["Sn", 0.699, 0.3111, 0.3727], ["O", 0.9405, 0.9216, 0.4177], ["O", 0.0057, 0.0306, 0.2608], ["Sn", 0.8566, 0.9088, 0.491], ["O", 0.7624, 0.3268, 0.7375], ["O", 0.6797, 0.9216, 0.4683], ["O", 0.4959, 0.076, 0.7267], ["Sn", 0.371, 0.6248, 0.3158], ["O", 0.1626, 0.804, 0.6994], ["Sn", 0.1493, 0.2617, 0.5002], ["O", 0.1927, 0.636, 0.7841], ["O", 0.6997, 0.0031, 0.6443], ["O", 0.2118, 0.3084, 0.237], ["O", 0.9571, 0.112, 0.5211], ["Nb", 0.0927, 0.4591, 0.6161], ["O", 0.7738, 0.4411, 0.4968], ["O", 0.4316, 0.4822, 0.4947], ["Sn", 0.8024, 0.4533, 0.5807], ["O", 0.7346, 0.1093, 0.5502], ["O", 0.7972, 0.873, 0.572], ["O", 0.7104, 0.2615, 0.6196], ["Nb", 0.8618, 0.079, 0.6018], ["O", 0.7308, 0.0222, 0.7761], ["O", 0.2539, 0.601, 0.3852], ["Sn", 0.2118, 0.7616, 0.8459], ["O", 0.0029, 0.0439, 0.6272], ["O", 0.734, 0.9532, 0.3602], ["Sn", 0.214, 0.119, 0.2655], ["O", 0.3244, 0.3475, 0.6512], ["O", 0.0087, 0.588, 0.856], ["Sn", 0.3778, 0.951, 0.3338], ["O", 0.9261, 0.9142, 0.7599], ["O", 0.2155, 0.916, 0.8944], ["Sn", 0.6094, 0.2863, 0.6862], ["Nb", 0.0841, 0.3747, 0.3678], ["Sn", 0.3969, 0.4033, 0.5761], ["O", 0.5194, 0.6158, 0.589], ["O", 0.417, 0.8149, 0.2973], ["Nb", 0.2493, 0.5765, 0.726], ["Sn", 0.9156, 0.3909, 0.4704], ["O", 0.439, 0.7848, 0.7241], ["O", 0.078, 0.2, 0.7426], ["O", 0.5823, 0.4127, 0.556], ["O", 0.0795, 0.4528, 0.6973], ["O", 0.9055, 0.7773, 0.6677], ["O", 0.3189, 0.1649, 0.1975], ["Nb", 0.5356, 0.9529, 0.7627], ["O", 0.3101, 0.457, 0.7489], ["Sn", 0.2612, 0.0315, 0.5258], ["Sn", 0.1686, 0.026, 0.8467], ["O", 0.3805, 0.2761, 0.313], ["Nb", 0.2948, 0.2776, 0.7184], ["O", 0.9507, 0.4005, 0.5479], ["O", 0.6887, 0.7019, 0.4902], ["O", 0.3545, 0.081, 0.3884], ["O", 0.4537, 0.8904, 0.4044], ["O", 0.4779, 0.3223, 0.7319], ["Sn", 0.1382, 0.947, 0.4109], ["Sn", 0.6249, 0.4917, 0.4792], ["O", 0.0355, 0.9135, 0.5189], ["O", 0.1277, 0.867, 0.798], ["O", 0.0632, 0.34, 0.4503], ["O", 0.2922, 0.9907, 0.2744], ["Sn", 0.9256, 0.9905, 0.3332], ["O", 0.731, 0.3884, 0.8406], ["O", 0.7067, 0.4508, 0.321], ["O", 0.2917, 0.611, 0.6454], ["Nb", 0.2378, 0.7196, 0.4366], ["O", 0.9433, 0.2989, 0.8129], ["O", 0.2106, 0.4145, 0.5594], ["O", 0.9763, 0.2661, 0.6273], ["Nb", 0.3497, 0.2558, 0.3827], ["O", 0.6184, 0.7236, 0.6818], ["O", 0.4308, 0.5738, 0.248], ["O", 0.4317, 0.9218, 0.6367], ["Nb", 0.8632, 0.4293, 0.7962], ["Nb", 0.0047, 0.7912, 0.7331], ["O", 0.4627, 0.0783, 0.5324], ["O", 0.1385, 0.0717, 0.3506], ["O", 0.2442, 0.3488, 0.388], ["O", 0.0157, 0.0729, 0.8486], ["O", 0.521, 0.5966, 0.3528], ["O", 0.5981, 0.1152, 0.3458], ["O", 0.2895, 0.6795, 0.8959], ["O", 0.4257, 0.9061, 0.8207], ["Sn", 0.3071, 0.9888, 0.6674], ["Sn", 0.9867, 0.8682, 0.5957], ["Sn", 0.7029, 0.6537, 0.6322], ["O", 0.9069, 0.614, 0.7587], ["Nb", 0.573, 0.0698, 0.5859], ["Nb", 0.6467, 0.0063, 0.4089], ["O", 0.3512, 0.702, 0.4867], ["O", 0.2216, 0.146, 0.4553], ["O", 0.2625, 0.2061, 0.5516], ["Sn", 0.5204, 0.711, 0.5148], ["O", 0.9179, 0.4088, 0.3853], ["O", 0.9711, 0.1972, 0.3456], ["O", 0.1667, 0.46, 0.3032], ["O", 0.8314, 0.7774, 0.3205], ["O", 0.8374, 0.6585, 0.5753], ["O", 0.5258, 0.8516, 0.5663], ["O", 0.0655, 0.5991, 0.462], ["O", 0.7291, 0.2032, 0.4365], ["O", 0.1943, 0.9305, 0.5979], ["O", 0.7563, 0.6007, 0.4144], ["O", 0.1829, 0.8091, 0.3738], ["O", 0.4566, 0.1654, 0.6332], ["O", 0.5424, 0.3472, 0.4151], ["Sn", 0.4992, 0.7789, 0.6409], ["O", 0.2163, 0.0778, 0.7086], ["H", 0.1654, 0.3459, 0.2598], ["H", 0.3626, 0.1075, 0.2004], ["H", 0.4474, 0.6419, 0.2209], ["H", 0.3068, 0.3921, 0.234], ["H", 0.9602, 0.5856, 0.888], ["H", 0.3898, 0.7394, 0.8979], ["H", 0.4012, 0.2301, 0.8131], ["H", 0.0237, 0.3436, 0.8361]]}, "structure_after_r2scan": {"lattice_angstrom": [[10.97, 0.0, 0.0], [-5.485, 9.5, 0.0], [0.0, 0.0, 25.402]], "sites_fractional": [["W", 0.1462, 0.6829, 0.0474], ["S", 0.8136, 0.3501, 0.9848], ["S", 0.8111, 0.3496, 0.1086], ["W", 0.312, 0.0167, 0.047], ["S", 0.98, 0.6828, 0.9849], ["S", 0.9784, 0.6836, 0.1083], ["W", 0.1454, 0.1839, 0.0475], ["S", 0.8112, 0.8497, 0.9847], ["S", 0.8131, 0.8498, 0.1086], ["W", 0.3118, 0.516, 0.0474], ["S", 0.979, 0.1839, 0.9854], ["S", 0.9783, 0.1826, 0.1093], ["W", 0.4793, 0.8498, 0.0478], ["S", 0.1447, 0.5152, 0.9859], ["S", 0.1456, 0.5163, 0.1095], ["W", 0.479, 0.3499, 0.0467], ["S", 0.1461, 0.0198, 0.9853], ["S", 0.1434, 0.0148, 0.1082], ["W", 0.6461, 0.683, 0.0471], ["S", 0.3117, 0.35, 0.9853], ["S", 0.3131, 0.3499, 0.109], ["W", 0.8124, 0.0164, 0.047], ["S", 0.479, 0.683, 0.9861], ["S", 0.4794, 0.6826, 0.1093], ["W", 0.6461, 0.1832, 0.0462], ["S", 0.3136, 0.8501, 0.9868], ["S", 0.3122, 0.8506, 0.1095], ["W", 0.8121, 0.5162, 0.0466], ["S", 0.4782, 0.1827, 0.9846], ["S", 0.4809, 0.1836, 0.1076], ["W", 0.9784, 0.85, 0.046], ["S", 0.6456, 0.5166, 0.9849], ["S", 0.6458, 0.5159, 0.1087], ["W", 0.9788, 0.3496, 0.0476], ["S", 0.6451, 0.0151, 0.9851], ["S", 0.6466, 0.0178, 0.1088], ["O", 0.2335, 0.8869, 0.4729], ["O", 0.7044, 0.4809, 0.6528], ["O", 0.0006, 0.5521, 0.6247], ["Nb", 0.9411, 0.0862, 0.7849], ["O", 0.3091, 0.21, 0.8149], ["Nb", 0.6973, 0.6003, 0.3509], ["Sn", 0.6986, 0.3033, 0.3756], ["O", 0.9439, 0.9156, 0.421], ["O", 0.0064, 0.0223, 0.2647], ["Sn", 0.8586, 0.9018, 0.4939], ["O", 0.7767, 0.3355, 0.7363], ["O", 0.68, 0.9135, 0.4714], ["O", 0.5048, 0.0805, 0.7274], ["Sn", 0.3724, 0.6176, 0.3198], ["O", 0.1651, 0.8116, 0.7007], ["Sn", 0.1529, 0.2587, 0.5025], ["O", 0.1942, 0.6424, 0.782], ["O", 0.7031, 0.9992, 0.6466], ["O", 0.2115, 0.3002, 0.2386], ["O", 0.9592, 0.1071, 0.5222], ["Nb", 0.0978, 0.4579, 0.6184], ["O", 0.7743, 0.4361, 0.4992], ["O", 0.4311, 0.4751, 0.4959], ["Sn", 0.8085, 0.4546, 0.5831], ["O", 0.7394, 0.108, 0.5524], ["O", 0.7992, 0.8674, 0.5753], ["O", 0.7138, 0.2614, 0.6209], ["Nb", 0.8651, 0.0781, 0.6036], ["O", 0.7374, 0.0266, 0.7775], ["O", 0.255, 0.5942, 0.3886], ["Sn", 0.218, 0.7649, 0.8458], ["O", 0.0104, 0.046, 0.6268], ["O", 0.7368, 0.9493, 0.3634], ["Sn", 0.2148, 0.1111, 0.2656], ["O", 0.3314, 0.3519, 0.6545], ["O", 0.0145, 0.5914, 0.8558], ["Sn", 0.379, 0.9446, 0.3367], ["O", 0.9314, 0.9213, 0.7607], ["O", 0.2282, 0.92, 0.8942], ["Sn", 0.6166, 0.2904, 0.6882], ["Nb", 0.0846, 0.3678, 0.3704], ["Sn", 0.3999, 0.4007, 0.579], ["O", 0.5215, 0.6138, 0.5898], ["O", 0.4192, 0.8077, 0.3016], ["Nb", 0.258, 0.5788, 0.7276], ["Sn", 0.9153, 0.3848, 0.4732], ["O", 0.4447, 0.7867, 0.725], ["O", 0.0884, 0.2065, 0.7456], ["O", 0.5837, 0.4098, 0.558], ["O", 0.0901, 0.4486, 0.6981], ["O", 0.9076, 0.7794, 0.6691], ["O", 0.3176, 0.1564, 0.1983], ["Nb", 0.5438, 0.9567, 0.7638], ["O", 0.321, 0.4636, 0.7532], ["Sn", 0.2651, 0.0308, 0.5278], ["Sn", 0.1741, 0.0303, 0.8506], ["O", 0.3789, 0.2676, 0.3149], ["Nb", 0.3034, 0.2834, 0.7224], ["O", 0.9557, 0.4021, 0.5502], ["O", 0.6908, 0.6953, 0.4941], ["O", 0.3566, 0.0749, 0.3915], ["O", 0.4545, 0.8823, 0.4078], ["O", 0.4872, 0.3267, 0.7341], ["Sn", 0.1426, 0.9427, 0.414], ["Sn", 0.6243, 0.4857, 0.4814], ["O", 0.0384, 0.9087, 0.5213], ["O", 0.132, 0.8737, 0.7998], ["O", 0.064, 0.3355, 0.4533], ["O", 0.2911, 0.9827, 0.2781], ["Sn", 0.9279, 0.9832, 0.337], ["O", 0.7356, 0.3885, 0.8387], ["O", 0.7057, 0.4417, 0.3238], ["O", 0.2973, 0.6144, 0.647], ["Nb", 0.238, 0.7129, 0.4398], ["O", 0.948, 0.2995, 0.8147], ["O", 0.2124, 0.4103, 0.5621], ["O", 0.9761, 0.2637, 0.629], ["Nb", 0.3501, 0.2493, 0.3844], ["O", 0.6196, 0.7202, 0.6824], ["O", 0.4342, 0.566, 0.2532], ["O", 0.4374, 0.9266, 0.638], ["Nb", 0.8727, 0.435, 0.7967], ["Nb", 0.0075, 0.7974, 0.7359], ["O", 0.468, 0.0822, 0.5337], ["O", 0.1401, 0.0649, 0.3541], ["O", 0.2429, 0.3398, 0.3914], ["O", 0.0212, 0.0766, 0.8502], ["O", 0.5198, 0.5868, 0.3573], ["O", 0.5985, 0.1077, 0.3487], ["O", 0.297, 0.674, 0.89], ["O", 0.4324, 0.9101, 0.8207], ["Sn", 0.3138, 0.9942, 0.67], ["Sn", 0.9939, 0.8678, 0.5985], ["Sn", 0.7088, 0.6579, 0.6319], ["O", 0.9081, 0.6202, 0.7611], ["Nb", 0.5764, 0.0722, 0.5876], ["Nb", 0.6469, 0.9996, 0.4119], ["O", 0.3494, 0.6917, 0.49], ["O", 0.2244, 0.1406, 0.4585], ["O", 0.2651, 0.2036, 0.5546], ["Sn", 0.524, 0.7099, 0.5169], ["O", 0.9168, 0.401, 0.3876], ["O", 0.9724, 0.1896, 0.3486], ["O", 0.1687, 0.4541, 0.3066], ["O", 0.8304, 0.7699, 0.3239], ["O", 0.8457, 0.6585, 0.5764], ["O", 0.5279, 0.8504, 0.568], ["O", 0.0633, 0.5931, 0.4636], ["O", 0.7291, 0.196, 0.4396], ["O", 0.2013, 0.9318, 0.5998], ["O", 0.7559, 0.596, 0.4172], ["O", 0.1851, 0.8031, 0.377], ["O", 0.4622, 0.1693, 0.6349], ["O", 0.5442, 0.3407, 0.4169], ["Sn", 0.5048, 0.7829, 0.6431], ["O", 0.2244, 0.0853, 0.7102], ["H", 0.1628, 0.3362, 0.2606], ["H", 0.3638, 0.1009, 0.1997], ["H", 0.4499, 0.6328, 0.2256], ["H", 0.3062, 0.384, 0.2357], ["H", 0.9671, 0.5899, 0.8882], ["H", 0.3968, 0.7369, 0.8943], ["H", 0.4079, 0.2395, 0.8189], ["H", 0.0203, 0.339, 0.8416]]}, "definitions": "The barrier for holes is the channel's valence edge less the insulator's, and that for electrons is the insulator's conduction edge less the channel's. By our own rule, the glass's valence edge passes over one filled level for every 20 anions, which in oxides usually puts it 0.2 to 0.7 eV under the highest, and with nitrogen can put it further. Its conduction edge passes over up to as many empty levels that are spread over fewer than ten atoms.", "run_times": ["r²SCAN and HSE06 on the channel in our DFT code, 2 runs (3 to 12 atoms): 22 to 28 s each on 16 vCPUs (AMD EPYC, Intel Xeon).", "melt, quench and vibrations of the glass with PET-MAD, 6 runs (112 atoms): 1,135 to 2,497 s each on 4 vCPUs (AMD EPYC, Intel Xeon).", "r²SCAN relaxation of the glass in our DFT code, 6 runs (112 atoms): 429 to 969 s each on 16 vCPUs (AMD EPYC, Intel Xeon).", "levels of the glass in our DFT code, once with HSE06 and twice with dielectric-dependent PBE0, 6 runs (112 atoms): 413 to 642 s each on 16 vCPUs (AMD EPYC).", "melt and quench of the film with PET-MAD, 16 runs (124 atoms): 778 to 4,489 s each on 4 vCPUs (AMD EPYC, Intel Xeon).", "relaxation of the sheet on the film with PET-MAD and D3, 16 runs (160 atoms): 489 to 1,109 s each on 4 vCPUs (AMD EPYC).", "r²SCAN+rVV10 relaxation of the stack in our DFT code, 16 runs (160 atoms): 60 to 154 s each on 16 vCPUs (AMD EPYC, Intel Xeon)."]}